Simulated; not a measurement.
{"formula": "MgSn2O3", "space_group": "Pnma", "property": "point defect", "of": {"defect": "Li on Mg's site"}, "method": {"name": "HSE06 supercell at one k-point, with the atoms held where r²SCAN left them after a search in PBEsol, and corrected for its size", "program": "VASP 6.6.1, with our DFT code for the band gap and the permittivities, and pydefect 0.10.1 for the correction"}, "notes": ["Charges from +1 to −1 were calculated, in a supercell of 96 atoms whose images lie 9.6 Å apart. There, at one mean-value k-point, away from Γ, VASP relaxed eight defect structures with PBEsol, and then, with r²SCAN, the best at each charge that the defect held. A relaxation stops, often at its first step in the second functional, once it is predicted to gain under 4 meV more in the first or 8 meV in the second, and that gain is counted. One that runs out of steps may have up to 50 meV left. The size correction (after Kumagai and Oba) uses a static permittivity of 12 to 20 by axis.", "Only the nearest neighbours are listed, so longer bonds may be left out.", "A shallow level's depth isn't the hybrid's own, since the model takes its mass and permittivity from the study in r²SCAN.", "The remaining notes are on the crystal's structure and ground state.", "The gap in r²SCAN is typically 20 to 30% too narrow, by our tests."], "structure": {"cell": {"a": 6.298, "b": 3.62, "c": 16.485}, "sites": [["Mg", "4c", 0.2205, 0.25, 0.1681], ["Sn", "4c", 0.2677, 0.25, 0.5037], ["Sn", "4c", 0.3571, 0.25, 0.8326], ["O", "4c", 0.0409, 0.25, 0.2675], ["O", "4c", 0.088, 0.25, 0.0513], ["O", "4c", 0.1771, 0.25, 0.6346]], "relaxed_in": "r²SCAN", "starting_structure": "a calculated one from the Open Quantum Materials Database"}, "values": {"host_band_gap_eV": 1.62, "stable_charges": [0, -1], "transition_levels": [{"charges": "0/-1", "above_valence_band_eV": 0.04, "below_conduction_band_eV": 1.59, "kind": "shallow acceptor"}]}, "ground_state": {"method": "r²SCAN", "program": "our DFT code", "energy_above_hull_meV_per_atom": 101, "magnetic_order": "none"}, "notes_on_the_results": {"notes": ["VASP then ran HSE06 on two of the defect's structures and on the perfect cell, with the atoms held. Those are the states that were stable in r²SCAN or might become so, and the hybrid hasn't tested any other charge. The valence-band top is the perfect cell's highest level, moved by r²SCAN's step from its k-point to the true top, and the gap of 1.6 eV is HSE06's by our DFT code. These values leave out spin–orbit coupling, which hardly changes the ground state's gap.", "As the Fermi level rises through the gap, the defect's charge goes from 0 to −1. (0/−1) is shallow: no deeper state of its hole was found, and a hydrogen-like model with a calculated band mass of 0.69 free-electron masses binds it by roughly 0.038 eV. No positive state was found to be stable in the gap.", "Counting from the valence-band top, the study from r²SCAN's energies, in the same gap, has (0/−1) shallow, about 0.038 eV from the valence-band top by a hydrogen-like model.", "At a charge of −1, it has 4 O at 2.00 to 2.09 Å, where Mg had 5 O at 1.99 to 2.28 Å (of which 1 O is now 2.59 Å away)."], "on_the_method": {"known_error": "Only two deep acceptors' levels were checked, which were 0.06 and 0.13 eV deeper than measured."}}, "run_times": {"this_property": ["Our DFT code, r²SCAN single point (24 atoms, 30 k-points): 14 s on 4 vCPUs (AMD EPYC).", "Our DFT code, HSE06 single point with band energies (24 atoms, 64 k-points, bands at 1 k-point): 2.7 min on 32 vCPUs (AMD EPYC).", "Our DFT code, r²SCAN single point with band energies (24 atoms, 64 k-points, bands at 4 k-points): 30 s on 4 vCPUs (AMD EPYC).", "Our DFT code, r²SCAN DFPT Γ-point phonons, permittivity and Born charges with their ground state (24 atoms, 48 k-points, 231-point k-mesh for the density and further k-points of its own for the field's response): 4.8 min on 16 vCPUs (AMD EPYC).", "pydefect, finite-size charge corrections, 9 runs: 2 to 3 s each on 4 vCPUs, summing to 24 s.", "Its runs, timed or not, include those on the perfect crystal, and the semilocal search for the defect's structures."]}}